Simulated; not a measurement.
{"formula": "Ta3NbMoS10", "space_group": "R3m", "property": "electric field gradients and quadrupole couplings", "method": {"name": "r²SCAN+rVV10", "program": "dft", "known_error": "In our tests on 74 crystals, none a known magnet or with a U, 83 quadrupole couplings lay typically 10% from the measured ones, but small ones can be far off, and in four salts with nearly degenerate d orbitals Fe's Mössbauer splittings were mostly 1.6 to 3 times too large."}, "notes": ["The gradients are for atoms at rest. Vzz is the tensor's principal value of largest size. A coupling is the size of eQVzz/h, for the isotope's tabulated quadrupole moment Q (Stone, IAEA, INDC(NDS)-0833, 2021). A site's number counts its element's sites in the structure's order.", "Spin–orbit coupling is left out, which can move the gradients at and beside Ta. In our tests it moved some heavy elements' by next to nothing, and Bi's in Bi₂Se₃ by over half.", "The remaining notes are on the crystal's structure and ground state.", "r²SCAN+rVV10 can give a metal moments that are too large, or that the real one lacks, and can choose the wrong order."], "caution": "The crystal's structure or ground state is in some doubt; see the notes after the results.", "structure": {"cell": {"a": 3.298, "c": 92.079}, "sites": [["Ta", "3a", 0, 0, 0], ["Ta", "3a", 0, 0, 0.2009], ["Ta", "3a", 0, 0, 0.4004], ["Nb", "3a", 0, 0, 0.8006], ["Mo", "3a", 0, 0, 0.6003], ["S", "3a", 0, 0, 0.1168], ["S", "3a", 0, 0, 0.151], ["S", "3a", 0, 0, 0.3163], ["S", "3a", 0, 0, 0.3503], ["S", "3a", 0, 0, 0.5172], ["S", "3a", 0, 0, 0.5512], ["S", "3a", 0, 0, 0.7167], ["S", "3a", 0, 0, 0.7507], ["S", "3a", 0, 0, 0.9172], ["S", "3a", 0, 0, 0.9501]], "relaxed_in": "r²SCAN+rVV10", "starting_structure": "a calculated one, made by putting other elements into a structure from the Materials Project or the Crystallography Open Database and relaxing it with the learned potential PET-OMat"}, "values": {"sites": {"Ta1": {"Vzz_1e21_V_per_m2": -17.4, "asymmetry": 0.09, "isotope": "181Ta", "quadrupole_coupling_size_MHz": 1335, "highest_NQR_line_MHz": 286}, "Ta2": {"Vzz_1e21_V_per_m2": -17.4, "asymmetry": 0.09, "isotope": "181Ta", "quadrupole_coupling_size_MHz": 1337, "highest_NQR_line_MHz": 286}, "Ta3": {"Vzz_1e21_V_per_m2": -17.5, "asymmetry": 0.09, "isotope": "181Ta", "quadrupole_coupling_size_MHz": 1343, "highest_NQR_line_MHz": 287}, "Nb": {"Vzz_1e21_V_per_m2": -7.95, "asymmetry": 0.08, "Vzz_axis": "along c", "isotope": "93Nb", "quadrupole_coupling_size_MHz": 61.5, "highest_NQR_line_MHz": 10.2}, "Mo": {"Vzz_1e21_V_per_m2": -8.71, "asymmetry": 0.0, "isotope": "95Mo", "quadrupole_coupling_size_MHz": 4.64, "highest_NQR_line_MHz": 1.39}, "S1": {"Vzz_1e21_V_per_m2": -3.3, "asymmetry": 0.01, "isotope": "33S", "quadrupole_coupling_size_MHz": 5.54, "highest_NQR_line_MHz": 2.77}, "S2": {"Vzz_1e21_V_per_m2": -3.42, "asymmetry": 0.02, "isotope": "33S", "quadrupole_coupling_size_MHz": 5.74, "highest_NQR_line_MHz": 2.87}, "S3": {"Vzz_1e21_V_per_m2": -3.15, "asymmetry": 0.0, "isotope": "33S", "quadrupole_coupling_size_MHz": 5.29, "highest_NQR_line_MHz": 2.64}, "S4": {"Vzz_1e21_V_per_m2": -3.4, "asymmetry": 0.01, "isotope": "33S", "quadrupole_coupling_size_MHz": 5.71, "highest_NQR_line_MHz": 2.86}, "S5": {"Vzz_1e21_V_per_m2": -3.22, "asymmetry": 0.01, "isotope": "33S", "quadrupole_coupling_size_MHz": 5.4, "highest_NQR_line_MHz": 2.7}, "S6": {"Vzz_1e21_V_per_m2": -3.23, "asymmetry": 0.0, "isotope": "33S", "quadrupole_coupling_size_MHz": 5.41, "highest_NQR_line_MHz": 2.71}, "S7": {"Vzz_1e21_V_per_m2": -3.24, "asymmetry": 0.0, "isotope": "33S", "quadrupole_coupling_size_MHz": 5.44, "highest_NQR_line_MHz": 2.72}, "S8": {"Vzz_1e21_V_per_m2": -3.33, "asymmetry": 0.01, "isotope": "33S", "quadrupole_coupling_size_MHz": 5.58, "highest_NQR_line_MHz": 2.79}, "S9": {"Vzz_1e21_V_per_m2": -5.86, "asymmetry": 0.0, "isotope": "33S", "quadrupole_coupling_size_MHz": 9.83, "highest_NQR_line_MHz": 4.92}, "S10": {"Vzz_1e21_V_per_m2": -6.1, "asymmetry": 0.0, "isotope": "33S", "quadrupole_coupling_size_MHz": 10.2, "highest_NQR_line_MHz": 5.12}}}, "ground_state": {"method": "r²SCAN+rVV10", "program": "dft", "energy_above_hull_meV_per_atom": 10, "magnetic_order": "antiferromagnetic"}, "notes_on_the_results": {"notes": ["By Löwdin's projections, Nb's d orbitals hold 4.02 electrons, and dxy + dx²−y² − (dxz + dyz)/2 − dz² is 0.00, with z along the axis of Vzz. These counts move charge from anions to cations, so they compare only between sites with like neighbours, and to about 0.03 electron. A positive imbalance makes Vzz more positive, but uneven p orbitals, which aren't counted, often outweigh it.", "At Ta1, Ta2, Ta3, Mo, S1, S2, S3, S4, S5, S6, S7, S8, S9 and S10, a coarser mesh of k-points may change the gradient by up to a quarter, or by 0.04 × 10²¹ V/m² where it is small.", "The gradients are those of the magnetic state, whose order, uneven filling of the orbitals or slight distortion can give a site a gradient or an asymmetry that the structure's symmetry forbids. Where it makes a site's atoms differ, the largest is given. Vzz runs from −7.95 to −7.40 at Nb, from −17.4 to −16.3 at Ta1, from −17.4 to −16.3 at Ta2, from −17.5 to −16.3 at Ta3, from −3.30 to −3.00 at S1, from −3.42 to −3.02 at S2, from −3.15 to −2.96 at S3, from −3.40 to −3.11 at S4, from −3.22 to −3.00 at S5, from −3.23 to −2.97 at S6, from −3.24 to −3.04 at S7 and from −3.33 to −3.02 at S8. An NQR line leaves out the hyperfine field of that order, which would split it.", "The remaining notes are on the crystal's structure and ground state.", "In its magnetic order, a distortion shifts atoms by up to 0.01 Å, which is averaged out in the structure that is given.", "The ground state's bands, in r²SCAN+rVV10, touch or overlap only slightly, and that functional can close a real gap."]}, "run_times": {"this_property": ["r²SCAN+rVV10 single point with electric field gradients, 2 runs (60 atoms, spin-polarised): 9.0 min (75 k-points) and 18 min (147 k-points) on 16 vCPUs (AMD EPYC).", "r²SCAN+rVV10 single point (60 atoms, 90 k-points, spin-polarised): 14 min on 16 vCPUs (AMD EPYC).", "Together these used 11 vCPU-hours."]}}